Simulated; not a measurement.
{"formula": "Cu2InIrO6", "space_group": "C2/c", "property": "electric field gradients and quadrupole couplings", "method": {"name": "r²SCAN+U (U = 3 eV on Cu)", "program": "dft", "known_error": "These runs use the DFT code's usual PAW data, as the ground state did."}, "notes": ["The gradients are for atoms at rest. Vzz is the tensor's principal value of largest size. A coupling is the size of eQVzz/h, for the isotope's tabulated quadrupole moment Q (Stone, IAEA, INDC(NDS)-0833, 2021). A site's number counts its element's sites in the structure's order.", "Spin–orbit coupling is left out, which can move the gradients at and beside In and Ir. In our tests it moved some heavy elements' by next to nothing, and Bi's in Bi₂Se₃ by over half.", "The gradients are those of the magnetic state, whose order, uneven filling of the orbitals or slight distortion can give a site a gradient or an asymmetry that the structure's symmetry forbids. Where it makes a site's atoms differ, the largest is given. An NQR line leaves out the hyperfine field of that order, which would split it.", "The remaining notes are on the crystal's structure and ground state.", "In our tests on ten oxides and oxychlorides of divalent Cu, the gap in r²SCAN with a U missed measured ones by 0.4 eV on average, and was from 1.0 too narrow to 0.4 too wide.", "r²SCAN+U can choose the wrong magnetic order, or give one to a crystal that really has none.", "Where Cu is beyond divalent, the gap and the moments can be false: r²SCAN with a U gave both to LaCuO₃, whose films are paramagnetic metals (Wang et al., arXiv:2504.07369, 2025)."], "caution": "Some of these results are doubtful; see the notes after them.", "structure": {"cell": {"a": 9.633, "b": 9.053, "c": 5.474, "beta": 96.96}, "sites": [["Cu", "8f", 0.1783, 0.0936, 0.2982], ["In", "4e", 0, 0.4105, 0.25], ["Ir", "4e", 0, 0.7747, 0.25], ["O", "8f", 0.1083, 0.2415, 0.0685], ["O", "8f", 0.1098, 0.3967, 0.6198], ["O", "8f", 0.1232, 0.0864, 0.6385]], "relaxed_in": "r²SCAN+U (U = 3 eV on Cu)", "starting_structure": "a calculated one from the Alexandria database"}, "values": {"sites": {"Cu": {"Vzz_1e21_V_per_m2": -10.4, "asymmetry": 0.86, "isotope": "63Cu", "quadrupole_coupling_size_MHz": 55.5, "highest_NQR_line_MHz": 30.9}, "In": {"Vzz_1e21_V_per_m2": 9.64, "asymmetry": 0.21, "isotope": "115In", "quadrupole_coupling_size_MHz": 180, "highest_NQR_line_MHz": 29.9}, "Ir": {"Vzz_1e21_V_per_m2": 15.4, "asymmetry": 0.1, "Vzz_axis": "along a", "isotope": "191Ir", "quadrupole_coupling_size_MHz": 305, "highest_NQR_line_MHz": 153}, "O1": {"Vzz_1e21_V_per_m2": 6.65, "asymmetry": 0.53, "isotope": "17O", "quadrupole_coupling_size_MHz": 4.12, "highest_NQR_line_MHz": 1.18}, "O2": {"Vzz_1e21_V_per_m2": 4.99, "asymmetry": 0.27, "isotope": "17O", "quadrupole_coupling_size_MHz": 3.09, "highest_NQR_line_MHz": 0.913}, "O3": {"Vzz_1e21_V_per_m2": -6.59, "asymmetry": 0.83, "isotope": "17O", "quadrupole_coupling_size_MHz": 4.08, "highest_NQR_line_MHz": 1.11}}}, "ground_state": {"method": "r²SCAN+U", "program": "dft", "energy_above_hull_meV_per_atom": 139, "magnetic_order": "antiferromagnetic"}, "notes_on_the_results": {"notes": ["By Löwdin's projections in the DFT code, Ir's d orbitals hold 6.73 electrons, and dxy + dx²−y² − (dxz + dyz)/2 − dz² is +0.12, with z along the axis of Vzz. These counts move charge from anions to cations, so they compare only between sites with like neighbours, and to about 0.03 electron. A positive imbalance makes Vzz more positive, but uneven p orbitals, which aren't counted, often outweigh it.", "The gradient at Ir is less sure than the known error says.", "Where the asymmetry is near 1, Vzz's sign and axis say little.", "The remaining notes are on the crystal's structure and ground state.", "The electrons with a U may settle in several states, and this is the lowest that a search found in this cell."]}, "run_times": {"this_property": ["r²SCAN+U single point with electric field gradients (20 atoms, 160 k-points, spin-polarised): 3.1 min on 4 vCPUs (Intel Xeon).", "r²SCAN+U single point (20 atoms, 160 k-points, spin-polarised): 72 s on 16 vCPUs (AMD EPYC).", "Together these used 32 vCPU-minutes."]}}